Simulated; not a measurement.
{"formula": "CeZnGeO", "space_group": "P4/nmm", "property": "orbital make-up of the electronic states", "method": {"name": "r²SCAN, with Löwdin's projections of the states", "program": "our DFT code", "known_error": "In our tests on 61 crystals, our DFT code and VASP agreed within 0.05 eV on a centre and 1 point on a share nine times in ten, but another choice of orbitals often changes a share by 10 to 60% of itself, and typically moves a centre by 0.1 eV, or by 0.3 for an early metal's d and 0.7 for a metal's p."}, "notes": ["Our DFT code projects the states on free atoms' orbitals, made orthogonal by Löwdin's method, and our own script averages over energy, so counts and shares are approximate.", "A shell's centre is the mean energy of the middle 80% of its filled states, over all its element's atoms, and its marks are the means around their 10% and 90% points. Its count includes its share of the bonds, so a formally empty shell has one too.", "What a shell has below the lowest energy that is counted, as in the 2s bands of N, O and F, is left out, so its count can be short.", "In our tests against measurement (in arXiv:1505.05245 and arXiv:2007.11150), r²SCAN put the d states of Zn and Cd 1.6 to 3.2 eV too high.", "Energies are from the Fermi level, and states are counted down to −12 eV, or −17 for Zn 3d and Ge 4s. A shell may have gaps between its marks, so its centre is a mean and needn't be a level. Weight in a distant band can pull a mark far out, and the centre too.", "Densities of states are of both spins, and are converged to about 5%, except beside narrow peaks and in dips. Those at the Fermi level are averaged over about 0.1 eV, so beside a steep edge they take in its tail.", "The rest of the states lies in shells that aren't named, such as most elements' outer s, or in no orbital, as between the atoms. Most metals' empty p shells aren't projected on, so their neighbours' counts and shares take in part of that weight.", "The d shell of Ce is wide enough to take in part of the neighbours' states, so its weight in the filled states and at the Fermi level can be too high.", "These states are calculated without spin–orbit coupling, which would split Ce 4f.", "The remaining notes are on the crystal's structure and ground state.", "r²SCAN leaves the 4f electron of trivalent Ce at the Fermi level, which can make an insulator a metal. A partly filled 4f shell has several states in r²SCAN, and a calculation can end in one that is up to 0.1 eV per atom above the lowest.", "r²SCAN can give a metal moments that are too large, or that the real one lacks, and can choose the wrong order."], "caution": "Some of these results are doubtful; see the notes after them.", "values": {"filled_shells": {"Ce 5d": {"electrons_per_atom": 1.6, "centre_eV": -4.5, "lower_mark_eV": -7.3, "upper_mark_eV": -1.1}, "Ce 4f": {"electrons_per_atom": 1.1, "centre_eV": -1.27, "lower_mark_eV": -4.6, "upper_mark_eV": -0.2}, "Zn 3d": {"electrons_per_atom": 9.9, "centre_eV": -7.58, "lower_mark_eV": -8.1, "upper_mark_eV": -7.2}, "Ge 4s": {"electrons_per_atom": 1.6, "centre_eV": -8.48, "lower_mark_eV": -10.3, "upper_mark_eV": -3.9}, "Ge 4p": {"electrons_per_atom": 3.5, "centre_eV": -2.4, "lower_mark_eV": -5.9, "upper_mark_eV": -0.6}, "O 2p": {"electrons_per_atom": 4.6, "centre_eV": -4.85, "lower_mark_eV": -5.6, "upper_mark_eV": -3.8}}, "states_at_the_fermi_level_per_eV_per_atom": 0.32, "mean_states_per_eV_per_atom_in_ranges_from_the_fermi_level": {"−1.5 to 0 eV": 0.45, "−0.3 to 0 eV": 0.28, "0 to 0.3 eV": 1.42, "0 to 1.5 eV": 2.32}, "shares_at_the_fermi_level_percent": {"Ce 4f": 86, "Ge 4p": 7, "Ce 5d": 2, "O 2p": 2, "Ge 4s": 1, "the rest": 2}, "states_at_the_fermi_level_per_eV_per_atom_of_its_element": {"Ce 5d": 0.027, "Ce 4f": 1.08, "Zn 3d": 0.003, "Ge 4s": 0.015, "Ge 4p": 0.089, "O 2p": 0.023}}, "structure": {"origin_choice": 2, "cell": {"a": 3.985, "c": 8.784}, "sites": [["Ce", "2c", 0.25, 0.25, 0.3608], ["Zn", "2a", 0.75, 0.25, 0], ["Ge", "2c", 0.25, 0.25, 0.8194], ["O", "2b", 0.75, 0.25, 0.5]], "relaxed_in": "r²SCAN", "starting_structure": "a calculated one from the Alexandria database"}, "ground_state": {"method": "r²SCAN", "program": "our DFT code", "energy_above_hull_meV_per_atom": 0, "magnetic_order": "antiferromagnetic"}, "notes_on_the_results": {"notes": ["Averaged over about 0.1 eV, the curve that gives the ranges' means has 0.775 at its own Fermi level, so the figures at the Fermi level depend much on how the states are smeared and sampled.", "Within 1.5 eV of the Fermi level the density of states, per eV and atom and averaged over about 0.1 eV, is highest (5.06) at +0.85 eV. It stays above half of that from +0.63 to +1.08 eV. Within 1.5 eV of the Fermi level it is lowest (0.18) at −0.15 eV.", "The remaining notes are on the crystal's structure and ground state.", "One compound that might be among its lowest competing phases, Ce₁₆O₂₇ (from the Materials Project, space group P1, with 86 atoms in its primitive cell), went uncalculated, so the energy above the hull may be too low."]}, "run_times": {"this_property": ["Our DFT code, r²SCAN single point with density of states (8 atoms, 324 k-points, 2,312-point k-mesh for the density of states, spin-polarised): 84 s on 16 vCPUs (Intel Xeon)."]}}